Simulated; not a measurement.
{"formula": "Zr3N4", "space_group": "Pnma", "property": "point defect", "of": {"defect": "Nb on Zr's site", "site": ["Zr", "4c", 0.0691, 0.25, 0.1249]}, "method": {"name": "r²SCAN supercell at one k-point, searched from several starting structures in PBEsol, relaxed in VASP, given its energies by single points in our DFT code, corrected for its size, and set against HSE06's band edges", "program": "VASP 6.6.1 for the supercells' structures, with our DFT code for their energies, our DFT code for the band edges and the permittivity, and pydefect 0.10.1 for the correction", "known_error": "Twenty donors' levels were 0.15 eV from measured ones on average, but the seven deeper than 0.1 eV were 0.4 off and the worst 1.4; formation energies were 0.5 eV off for Schottky and Frenkel pairs, nearly all in halides, and a like calculation of neutral oxygen vacancies was 0.8 eV off. All those tests but the oxygen vacancies' had VASP's energies for the supercells, and not our DFT code's. The cells weren't relaxed again in our DFT code, which would usually change the energies only slightly."}, "notes": ["Only the nearest neighbours are listed, so longer bonds may be left out.", "The remaining notes are on the crystal's structure and ground state.", "The gap in r²SCAN is typically 20 to 30% too narrow, by our tests."], "caution": "Some of these results are doubtful; see the notes after them.", "values": {"host_band_gap_eV": 1.98, "stable_charges": [1, 0], "further_charges_may_be_stable": true, "transition_levels": [{"charges": "+1/0", "above_valence_band_eV": 1.97, "below_conduction_band_eV": 0.02}], "formation_energy_with_fermi_level_at_valence_band_top_eV": {"+1": -1.31, "0": 0.65}, "formation_energy_with_fermi_level_in_mid_gap_eV": -0.32, "growth_for_these_energies": {"chemical_potentials_from_elements_at_0_K_eV": {"Nb": -1.88, "Zr": -3.16}, "in_equilibrium_with": ["solid Zr₄N₅ from OQMD", "solid Nb₅N₆ from the Materials Project"]}, "unpaired_electrons": {"+1": 0, "0": 1}}, "structure": {"cell": {"a": 9.797, "b": 3.282, "c": 10.817}, "sites": [["Zr", "4c", 0.0691, 0.25, 0.1249], ["Zr", "4c", 0.1069, 0.25, 0.5935], ["Zr", "4c", 0.2308, 0.25, 0.8529], ["N", "4c", 0.006, 0.25, 0.7745], ["N", "4c", 0.2624, 0.25, 0.2151], ["N", "4c", 0.3567, 0.25, 0.4819], ["N", "4c", 0.397, 0.25, 0.9723]], "relaxed_in": "r²SCAN", "starting_structure": "a calculated one from the Materials Project"}, "ground_state": {"method": "r²SCAN", "program": "our DFT code", "energy_above_hull_meV_per_atom": 0, "magnetic_order": "none"}, "notes_on_the_results": {"notes": ["Charges from +1 to −1 were calculated, in a supercell of 84 atoms whose images lie 9.8 Å apart. There, at one mean-value k-point, away from Γ, VASP relaxed ten defect structures with PBEsol, and then, with r²SCAN, the best at each charge that the defect held. A relaxation stops, often at its first step in the second functional, once it is predicted to gain under 4 meV more in the first or 8 meV in the second, and that gain is counted. One that runs out of steps may have up to 50 meV left. The size correction (after Kumagai and Oba) uses a static permittivity of 46 to 70 by axis. Of three sites it is on the one that is lowest at a charge of +1, by 0.20 and 0.32 eV in PBEsol. Its other charges were started only there, and on another site its levels may differ.", "Aligned by the mean electrostatic potential, HSE06's valence-band top lies 0.42 eV below r²SCAN's, and its conduction-band bottom 0.15 eV above r²SCAN's, whose gap is 1.41 eV with the supercell's settings. Unless it is said below, a deep level stays put while those edges move, so its depth changes by that edge's shift.", "The formation energies and levels are from single points in our DFT code with r²SCAN, at the same k-point, on the structures that VASP relaxed: the perfect cell's and the defect's at charges of +1, 0 and −1. The elements' energies are our DFT code's too, as the chemical potentials are. The structures, the spins and the orbitals that decide which states count are VASP's. So are r²SCAN's own gap and band edges above.", "At a charge of 0 the electron has a wide orbital made of the band's own states, so that electron's energy is counted from the conduction-band bottom, and moves with it from r²SCAN to HSE06.", "At a charge of +1, it has 6 N at 1.97 to 2.41 Å, where Zr had 6 N at 2.10 to 2.38 Å. At a charge of 0, with one unpaired electron and 43% of the atoms' spin on one Nb and five Zr, it has 6 N at 2.00 to 2.41 Å, where Zr had 6 N at 2.10 to 2.38 Å.", "By these energies the crystal can't form from N₂ at 1000 K and 1 bar (−1.03 eV for N), so the growth that needs the least of that gas is taken, whether or not it is the best.", "Where Nb has a partly filled d or f shell, its levels are less sure, since r²SCAN misplaces such a shell. At a charge of −1 the extra electrons spread widely from each of the search's usual starting structures that settled in PBEsol, whose conduction band lies too low. So four distorted starting structures were relaxed again at a k-point where that band lies 0.35 eV higher. None gave a settled structure with those electrons localised in the gap. A DX centre isn't ruled out.", "These further numbers aren't settled. A state at a charge of −1 isn't counted, since a carrier is too loosely held for this method to be trusted on its energy. If it is counted, then by r²SCAN's own states, at +1, 0 and −1, (+1/−1) lies 0.03 eV below the conduction-band bottom. A carrier in a wide orbital is counted from its band edge there, and moves with it from r²SCAN to HSE06. The energy of so spread an electron depends on the cell. At its one k-point, the perfect crystal's lowest empty level lies 0.12 eV above the conduction-band bottom.", "With the Fermi level less than 1.31 eV above the valence-band top its energy is below zero, so it would form until it had pushed the Fermi level back."]}, "run_times": {"this_property": ["Our DFT code, r²SCAN single point, 5 runs: from 14 s (28 atoms, 32 k-points) to 2.4 min (84 atoms, 1 k-point, spin-polarised) on 4 vCPUs, summing to 4.4 min.", "Our DFT code, HSE06 single point with band energies (28 atoms, 48 k-points, bands at 1 k-point): 4.0 min on 16 vCPUs (AMD EPYC).", "Our DFT code, r²SCAN single point with band energies (28 atoms, 81 k-points, bands at 4 k-points): 9 s on 16 vCPUs (AMD EPYC).", "Our DFT code, r²SCAN DFPT Γ-point phonons, permittivity and Born charges with their ground state (28 atoms, 84 k-points, further k-points of its own for the field's response): 3.0 min on 16 vCPUs (AMD EPYC).", "pydefect, finite-size charge corrections, 11 runs: 2 to 3 s each on 4 vCPUs (AMD EPYC), summing to 27 s.", "Its runs, timed or not, include those on the perfect crystal, and any on an element, but not those behind its hull of competing phases."]}}